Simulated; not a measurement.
{"formula": "In2Si2O7", "space_group": "C2/m", "property": "core-level binding energy in X-ray photoemission", "of": {"line": "In 3d5/2"}, "method": {"name": "HSE06 without the valence electrons' spin–orbit coupling, with a core electron taken out of one atom in a supercell of 55 atoms, and the valence electrons relaxed (ΔSCF)", "program": "dft", "known_error": "In our tests without moments, this calculation in HSE06 put 15 measured lines of elements past Ti too low by 0.4 to 2.8 eV, so only differences between one element's crystals should be set against measurements."}, "notes": ["The hole leaves the supercell charged. The DFT code adds 0.74 eV for its periodic images, with the electrons' permittivity of 3.1 to 3.4 that it gives in r²SCAN.", "Counted from the valence band's top, an energy tells as much of that top as of the atom's charge, and a spectrum that is counted from the Fermi level would lie higher.", "The energies are the calculation's own, with no measured line to set their scale. In the supercell, the DFT code's search for a lower state of the electrons was off. Satellites, vibrations and surfaces are left out.", "The remaining notes are on the crystal's structure and ground state.", "The gap in r²SCAN is typically 20 to 30% too narrow, by our tests."], "values": {"binding_energy_from_the_valence_band_top_eV": 439.42, "counted_from": "the valence band's top"}, "structure": {"cell": {"a": 6.65, "b": 8.634, "c": 4.711, "beta": 102.82}, "sites": [["In", "4g", 0, 0.3078, 0], ["Si", "4i", 0.2201, 0, 0.4101], ["O", "2c", 0, 0, 0.5], ["O", "4i", 0.3897, 0, 0.7171], ["O", "8j", 0.2348, 0.1557, 0.2186]], "relaxed_in": "r²SCAN", "starting_structure": "a measured one from the Crystallography Open Database"}, "ground_state": {"method": "r²SCAN", "program": "dft", "energy_above_hull_meV_per_atom": 0, "magnetic_order": "none"}, "notes_on_the_results": {"notes": ["The same calculation in plain r²SCAN gives 442.56 eV. Part of that difference is the core's own, and alike in all of the element's crystals."]}, "run_times": {"this_property": ["HSE06 single point (11 atoms, 30 k-points): 8 s on 16 vCPUs (AMD EPYC).", "r²SCAN DFPT permittivity and Born charges with their ground state (11 atoms, 80 k-points, 80-point k-mesh for the density and further k-points of its own for the field's response): 10 s on 16 vCPUs (Intel Xeon).", "pydefect, image-charge correction: 1 s on 4 vCPUs (AMD EPYC).", "HSE06 ΔSCF core-level binding energy from a ground state and a spin-polarised core-hole run (55 atoms, 6 k-points): 6.4 min on 16 vCPUs (AMD EPYC).", "r²SCAN single point (11 atoms, 30 k-points): 4 s on 4 vCPUs (AMD EPYC).", "r²SCAN ΔSCF core-level binding energy from a ground state and a spin-polarised core-hole run (55 atoms, 6 k-points): 27 s on 16 vCPUs (AMD EPYC).", "Together these used 1.9 vCPU-hours."]}}